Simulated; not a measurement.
{"formula": "C12H12Ag2N8Zn", "space_group": "P-42_1c", "property": "lattice thermal conductivity", "of": {"temperature_K": 600}, "method": {"name": "the phonons' Boltzmann equation with three-phonon, four-phonon and isotope scattering, and wave-like tunnelling between branches, on forces from r²SCAN+rVV10", "program": "The DFT code, phono3py 4.13 and FourPhonon 1.3, with our own scripts for the force constants", "known_error": "In our tests near 300 K, some in PBEsol, crystals that were too anharmonic for this method or had imaginary modes came out at 0.3 to 4 times the measured value."}, "notes": ["An element's sites are numbered in the order in which the structure lists them.", "Wavevectors q are in the reciprocal axes of the conventional cell.", "The remaining notes are on the crystal's structure and ground state.", "The gap in r²SCAN+rVV10 is typically 20 to 30% too narrow, by our tests."], "caution": "Some of these results are doubtful; see the notes after them.", "structure": {"cell": {"a": 11.285, "c": 5.966}, "sites": [["Ag", "4d", 0, 0.5, 0.1448], ["Zn", "2a", 0, 0, 0], ["C", "8e", 0.0163, 0.245, 0.8123], ["C", "8e", 0.1258, 0.8533, 0.656], ["C", "8e", 0.1218, 0.7427, 0.5613], ["N", "8e", -0.0381, 0.1397, 0.8149], ["N", "8e", 0.0311, 0.6807, 0.6614], ["H", "8e", 0.0724, 0.183, 0.3795], ["H", "8e", 0.091, 0.267, 0.9178], ["H", "8e", 0.1757, 0.7045, 0.4308]], "relaxed_in": "r²SCAN+rVV10", "starting_structure": "a measured one from the Crystallography Open Database"}, "values": {"conductivity_W_per_m_K": null}, "ground_state": {"method": "r²SCAN+rVV10", "program": "dft", "energy_above_hull_meV_per_atom": 181, "magnetic_order": "none"}, "notes_on_the_results": {"notes": ["The conductivity isn't settled, since the calculation gives its phonons a mean width of 23.4% of their frequencies, counting none as over 100%, which is too wide for the method, whose limit is 8%. That width may be the method's error, since the crystal has stiff bonds, with phonons up to 3261 cm⁻¹, and where such bonds swing, as in a molecular ion, this method can overstate four-phonon scattering. Without four-phonon scattering, whose calculated rates are unsure once they are so high, the mean width would be 2.7%. The fitted force constants give no imaginary phonon.", "The solution itself came to 1.52 W/(m K), as a mean over directions. That and the figures below may be far off, and count as no values. In our tests, crystals that were too anharmonic mostly came out at 0.4 to 0.9 times their measured conductivities, but CuI at 4 times. The force constants were fitted to the forces in 36 randomly displaced supercells, with Born charges found by perturbation theory with r²SCAN.", "By direction, the solution came to 1.61 W/(m K) in the plane of a and b, and 1.32 along c.", "The heat capacity is 2.49 MJ/(m³ K). In displacements as large as classical thermal motion's, the cubic forces are 16% of the harmonic ones. The strongest bonds set that figure, which says little of a loosely held atom. Over all the modes, most of which carry little heat, the phonons' widths are on average 23.4% of their frequencies, and would be 2.7% without four-phonon scattering. Four-phonon collisions make 45% of the scattering of those that carry the heat.", "Half of the heat is carried by phonons below 31 cm⁻¹, and nine tenths below 134, in a spectrum that reaches 3261 and whose widest gap runs from 1511 to 3216. Half is carried by free paths of over 3.7 nm, in modes that hold 0.49% of the heat capacity. Half is carried by phonons that are faster than 1.5 km/s, and half by those that live longer than 2.5 ps. These medians follow whichever modes still carry the heat, so more scattering can raise them.", "By frequency, in steps of 25 cm⁻¹ from zero, the shares of the heat are 30, 42, 9, 6, 2, 1, 1, 1, 1 and 1%, with 5% above 250. By branch, counted from the lowest at each wavevector, the first 6 carry 31, 28, 9, 1, 2 and 1%, and the other 204 together 27%.", "These are the 8 modes with the largest shares of the heat on this mesh of 45 wavevectors, each with its number of equivalent wavevectors, its frequency, speed and lifetime, and their joint share: branch 1 at q = (1/3, 0, 0), ×4, 18 cm⁻¹, 1.6 km/s, 4.5 ps, 8.5%; branch 2 at q = (1/3, 0, 1/5), ×8, 28 cm⁻¹, 1.5 km/s, 2.9 ps, 8.5%; branch 2 at q = (1/3, 0, 0), ×4, 21 cm⁻¹, 2.0 km/s, 2.6 ps, 7.9%; branch 1 at q = (1/3, 0, 1/5), ×8, 27 cm⁻¹, 1.3 km/s, 3.4 ps, 7.5%; branch 1 at q = (0, 0, 1/5), ×2, 23 cm⁻¹, 1.8 km/s, 5.4 ps, 7.0%; branch 2 at q = (0, 0, 1/5), ×2, 23 cm⁻¹, 1.8 km/s, 5.4 ps, 7.0%; branch 3 at q = (0, 0, 1/5), ×2, 37 cm⁻¹, 3.0 km/s, 1.9 ps, 6.5%; branch 1 at q = (1/3, 1/3, 1/5), ×8, 32 cm⁻¹, 1.6 km/s, 1.4 ps, 4.2%. The modes nearest Γ also stand for the longer waves that the mesh misses, so their shares, and those of the lowest frequencies, depend on the mesh. The four-phonon rates are sampled at random, so the lifetime and share of a mode that is scattered mostly that way can be far off.", "It would be 11% higher without four-phonon scattering, the same with one isotope of each element, and the same by relaxation times. Tunnelling between modes gives 92% of it, or 1.4 W/(m K), which is left out of the shares of the heat above. Our own correction for the longest sound waves, which phono3py's mesh samples poorly, gives 2% of the conductivity. In grains of 100 nm, whose walls scatter every phonon, it is 1.51 W/(m K), or 99% as much. That includes 1.4 W/(m K) of tunnelling, which was calculated again with the walls' scattering added to the modes' widths. Of the heat in those grains, tunnelling aside, half is carried below 31 cm⁻¹ and nine tenths below 153, and the lowest three branches carry 67%. With tunnelling, the conductivity within such a grain is 1.61 W/(m K) along a, 1.61 along b and 1.31 along c. Tunnelling isn't calculated again for the mean values without four-phonon scattering and with one isotope of each element, but is held at 1.4 W/(m K).", "By the fitted force constants, the lowest optical mode at Γ is 37 cm⁻¹, moving the atoms mostly perpendicular to c, with 50% of its kinetic energy on Ag, 18% on C, 15% on Zn and 15% on N; and the lowest mode of the waves that double the cell, at X, is 25 cm⁻¹, moving the atoms mostly perpendicular to c, with 39% of its kinetic energy on Ag, 25% on C, 19% on N (10% on N1) and 14% on Zn. Under 40 cm⁻¹ the fit can be off by tens of cm⁻¹, and can hide a weak instability. A mode can be low because its atoms are heavy, so these shares needn't show which atom is held most loosely.", "At 600 K its phonons are strongly damped. Heat then also shifts their frequencies, which is left out, and can change the value by a third or more. The widths and the four-phonon share may be too high, and the conductivity too low, since the crystal has stiff bonds, with phonons up to 3261 cm⁻¹, and where such bonds swing, as in a molecular ion, this method can overstate four-phonon scattering. Hydrogen's zero-point motion is large, and its effect on the force constants is left out. In our test, r²SCAN gave LiH 1.5 times its measured conductivity, and NaH 3 times a pressed pellet's.", "A separate calculation of its harmonic spectrum, by frozen waves, found no imaginary mode at its own wavevectors.", "The remaining notes are on the crystal's structure and ground state.", "The crystal's relaxation moved far from the starting structure.", "Its volume ends 6% smaller than in the measured structure from which it began."]}, "run_times": {"this_property": ["Drawing of randomly displaced supercells: 7 s on 4 vCPUs (Intel Xeon).", "r²SCAN+rVV10 single point, 40 runs: from 10 s (210 atoms, 1 k-point) to 42 s (350 atoms, 2 k-points) on 16 vCPUs, summing to 15 min.", "r²SCAN DFPT permittivity and Born charges with their ground state (70 atoms, 12 k-points, further k-points of its own for the field's response): 46 s on 16 vCPUs (Intel Xeon).", "phono3py and FourPhonon, phonon Boltzmann transport with three-phonon scattering and randomly sampled four-phonon processes, after a fit of force constants to given forces (70 atoms, 45 three-phonon q-points): 10 min on 16 vCPUs (Intel Xeon).", "Together these used 7.0 vCPU-hours."]}}